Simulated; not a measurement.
{"formula": "SrAg2O4", "space_group": "I4_1/a", "property": "relaxed structure and formation energy", "method": {"name": "r²SCAN", "program": "dft", "known_error": "On oxides and halides in our tests, it missed measured formation enthalpies by 0.07 eV per atom and volumes by 1% on average. Its competing phases and elements may have used any of our builds. Put on one zero, their energies agreed within 0.13 meV per atom in nine of ten, but about one magnetic run in fifty ended in another state."}, "notes": ["A learned potential took the relaxation's first steps, and DFT finished it. No distortion of lower symmetry was looked for, except any that an order of spins or orbitals brings, so the crystal may be unstable against one.", "The hull is built from a list of measured and predicted phases of these elements, in the same method. Most of those were relaxed by a learned potential and then loosely by DFT, which in a few left the potential's cell as it was.", "In our tests the cohesive energies of 22 transition metals missed by 0.4 eV per atom on average, and a compound carries its elements' errors in proportion.", "The formation energy is relative to fcc Ag, fcc Sr (ferromagnetic in r²SCAN, unlike the real metal; the moments lower that metal by about 8 meV per Sr atom) and O₂ molecules.", "Our list of phases has no other structure of this formula, so none was compared.", "In our tests on oxides and fluorides of Cu or Ag that is beyond divalent, the gap in r²SCAN was typically 45 to 65% narrower than HSE06's, which may itself be too wide."], "values": {"formation_energy_eV_per_atom": -1.11, "energy_above_hull_meV_per_atom": 0, "cohesive_energy_eV_per_atom": 3.81, "band_gap_eV": 1.32, "gap_is_direct": false, "least_direct_gap_eV": 1.41, "density_g_per_cm3": 6.34, "volume_Å3_per_atom": 13.75, "magnetic_order": "none", "dimensions_of_bonding": 3, "is_polar": false, "nearest_neighbours_Å": {"Ag–O": 2.0, "Sr–O": 2.59}, "neighbours": {"Ag": "4 O at 2.00 Å and 2 Ag at 3.07 Å [AgO₄ square, angles 86 to 94°]", "Sr": "8 O (4 at 2.59 and 4 at 2.62 Å) [distorted SrO₈ triangular dodecahedron]", "O": "2 Ag at 2.00 Å (114° apart) and 2 Sr at 2.59 and 2.62 Å"}, "shortest_distances_of_other_pairs_Å": {"Ag–Sr": 3.66, "Sr–Sr": 3.99}, "lowest_mixture_of_other_formulas": [{"formula": "SrAg3O4", "space_group": "Pm-3n", "share_of_atoms": 0.762, "formation_energy_eV_per_atom": -0.976, "structure_is_from": "OQMD"}, {"formula": "SrO2", "space_group": "C2/c", "share_of_atoms": 0.143, "formation_energy_eV_per_atom": -2.097, "structure_is_from": "OQMD"}, {"formula": "O2", "space_group": "C2/m", "share_of_atoms": 0.095, "formation_energy_eV_per_atom": -0.028, "structure_is_from": "the Materials Project"}], "energy_above_that_mixture_meV_per_atom": -64}, "structure": {"origin_choice": 2, "cell": {"a": 6.143, "c": 10.2}, "sites": [["Ag", "8c", 0, 0, 0], ["Sr", "4b", 0, 0.25, 0.625], ["O", "16f", 0.1436, 0.0315, 0.8248]], "relaxed_in": "r²SCAN", "before_relaxation": {"source": "a calculated one from the Open Quantum Materials Database", "space_group": "I4_1/a", "origin_choice": 2, "cell": {"a": 6.162, "c": 10.285}, "sites": [["Ag", "8c", 0, 0, 0], ["Sr", "4b", 0, 0.25, 0.625], ["O", "16f", 0.1442, 0.0357, 0.8238]]}}, "notes_on_the_results": {"notes": ["Through its 4 O, Ag shares edges with 2 Sr, and corners with 4 Ag (Ag–O–Ag 114°) and 4 Sr. Through its 8 O, Sr shares edges with 4 Ag and 4 Sr, and corners with 8 Ag.", "The SrO₂ in the mixture lies 9 meV per atom below a measured form, which is in space group I4/mmm (COD 1010114).", "The relaxed crystal is itself among the listed phases, one built by analogy with a form of SrAu₂O₄.", "No moments survive from a start with parallel spins.", "The band gap is indirect, from the zone-boundary point k = (0.5, 0, 0.5) to a point near k = (0, 0, 0.32). The least direct gap lies at Γ. Here k is in the reciprocal axes of the conventional cell."]}, "run_times": {"relaxation_and_ground_state": ["The learned potential PET-MAD, first guess at the structure, which DFT may not use (14 atoms): 11 s on 4 vCPUs (AMD EPYC).", "r²SCAN single point, 2 runs (14 atoms): 11 s (4×4×4 k-mesh, spin-polarised) and 15 s (200 k-points) on 4 vCPUs (AMD EPYC).", "r²SCAN relaxation (14 atoms, 4×4×4 k-mesh, 5 steps): 14 s on 4 vCPUs (AMD EPYC).", "r²SCAN single point with band energies, 3 runs (14 atoms, 4×4×4 k-mesh): from 8 s (bands at 5 k-points) to 16 s (bands at 45 k-points) on 4 vCPUs (AMD EPYC), summing to 34 s.", "Together these used 5.7 vCPU-minutes."]}}